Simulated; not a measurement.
{"formula": "Cd4TeSe2S", "space_group": "I-42m", "property": "point defect", "of": {"defect": "F on S's site"}, "method": {"name": "r²SCAN+rVV10 supercell at one k-point, searched from several starting structures in PBEsol, corrected for its size, and set against HSE06's band edges", "program": "VASP 6.6.1, with our DFT code for the band edges and the permittivity, and pydefect 0.10.1 for the correction"}, "notes": ["Charges from +1 to −1 were calculated, in a supercell of 48 atoms whose images lie 11.5 Å apart. There, at one mean-value k-point, away from Γ, VASP relaxed twelve defect structures with PBEsol, and then, with r²SCAN+rVV10, the best at each charge that the defect held. A relaxation stops, often at its first step in the second functional, once it is predicted to gain under 4 meV more in the first or 8 meV in the second, and that gain is counted. One that runs out of steps may have up to 50 meV left. The size correction (after Kumagai and Oba) uses a static permittivity of 10.0.", "Only the nearest neighbours are listed, so longer bonds may be left out.", "The remaining notes are on the crystal's structure and ground state.", "Without spin–orbit coupling, a narrow gap in r²SCAN+rVV10 of a compound of Sb, Te, Hg or Tl can be too wide as well as too narrow.", "With spin–orbit coupling a gap in r²SCAN+rVV10 is usually too narrow, so it needn't be nearer the real one than the gap without."], "caution": "Some of these results are doubtful; see the notes after them.", "structure": {"cell": {"a": 6.148, "c": 12.239}, "sites": [["Cd", "8i", 0.2318, 0.2318, 0.6266], ["Te", "2a", 0, 0, 0], ["Se", "4d", 0, 0.5, 0.25], ["S", "2b", 0, 0, 0.5]], "relaxed_in": "r²SCAN+rVV10", "starting_structure": "a calculated one from the Alexandria database"}, "values": {"host_band_gap_eV": 1.56, "stable_charges": [1, -1], "further_charges_may_be_stable": true, "transition_levels": [{"charges": "+1/-1", "above_valence_band_eV": 1.4, "below_conduction_band_eV": 0.16}], "formation_energy_with_fermi_level_at_valence_band_top_eV": {"+1": -0.15, "-1": 2.65}, "formation_energy_with_fermi_level_in_mid_gap_eV": 0.63, "growth_for_these_energies": {"favours_the_defect": "most", "chemical_potentials_from_elements_at_0_K_eV": {"F": -3.79, "S": -1.57}, "in_equilibrium_with": ["the phases into which the crystal would decompose, in its place", "elemental Cd", "solid CdS from the Materials Project", "solid CdF₂ from the Materials Project"]}}, "ground_state": {"method": "r²SCAN+rVV10", "program": "our DFT code", "energy_above_hull_meV_per_atom": 11, "magnetic_order": "none"}, "notes_on_the_results": {"notes": ["Aligned by the mean electrostatic potential, HSE06's valence-band top lies 0.26 eV below r²SCAN+rVV10's, and its conduction-band bottom 0.22 eV above r²SCAN+rVV10's, whose gap is 1.07 eV with the supercell's settings. These values leave out spin–orbit coupling, which narrows the ground state's gap by 0.12 eV. Unless it is said below, a deep level stays put while those edges move, so its depth changes by that edge's shift.", "The level (+1/−1) is where those two charges cross, but the charge 0 may be stable between them, since the search for a trapped electron found only one that has at most a quarter of its orbital on any one atom, and whose depth this method can't give. The charge of −1 may not be stable at all, since the state at a charge of 0 may lie lower.", "At a charge of +1, it has 3 Cd at 2.33 to 2.40 Å, where S had 4 Cd at 2.54 Å (of which 1 Cd is now 3.67 Å away), and lies 0.5 Å off the site. At a charge of −1, it has 2 Cd at 2.19 Å, where S had 4 Cd at 2.54 Å (of which 2 Cd are now 3.03 Å away), and lies 1.1 Å off the site.", "These energies put the crystal 11 meV per atom above its competing phases of other formulas, which is within the functional's error, so it is taken as level with them, which narrows the chemical potentials' range or fixes them.", "These further numbers aren't settled. A state at a charge of 0 isn't counted, since a carrier might trap itself more deeply. If it is counted, then by r²SCAN+rVV10's own states, at +1, 0 and −1, the metastable (+1/0) lies 0.02 eV below the conduction-band bottom. At a charge of 0 the search for a trapped electron found one that is bound by 0.07 eV, but only 18% of it lies on its leading atom. The distortion that traps the electron costs 0.90 eV, so that its light would peak at 0.60 eV.", "F₂ is taken as no richer than at 1000 K and 1 bar, and all else is at 0 K. With the Fermi level less than 0.15 eV above the valence-band top its energy is below zero, so it would form until it had pushed the Fermi level back."], "on_the_method": {"known_error": "Twenty donors' levels were 0.15 eV from measured ones on average, but the seven deeper than 0.1 eV were 0.4 off and the worst 1.4; formation energies were 0.5 eV off for Schottky and Frenkel pairs, nearly all in halides, and a like calculation of neutral oxygen vacancies was 0.8 eV off."}}, "run_times": {"this_property": ["Our DFT code, r²SCAN single point, 2 runs (8 atoms): 5 s (36 k-points) and 15 s (200 k-points) on 4 vCPUs (AMD EPYC).", "Our DFT code, r²SCAN single point with band energies, 2 runs (8 atoms, 36 k-points): 4 s (bands at 3 k-points) and 19 s (bands at 49 k-points) on 4 vCPUs.", "Our DFT code, HSE06 single point (8 atoms, 75 k-points): 49 s on 16 vCPUs (AMD EPYC).", "Our DFT code, r²SCAN single point with band energies (8 atoms, 75 k-points, bands at 4 k-points): 10 s on 4 vCPUs (AMD EPYC).", "Our DFT code, r²SCAN DFPT Γ-point phonons, permittivity and Born charges with their ground state (8 atoms, 5×5×5 k-mesh, 7×7×7 k-mesh for the density and further k-points of its own for the field's response): 66 s on 16 vCPUs (AMD EPYC).", "pydefect, finite-size charge corrections, 13 runs: 2 s each on 4 vCPUs (AMD EPYC), summing to 26 s.", "Its runs, timed or not, include those on the perfect crystal, and any on an element, but not those behind its hull of competing phases."]}}